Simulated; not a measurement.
{"formula": "Mg2Ni6C", "space_group": "Fm-3m", "property": "orbital make-up of the electronic states", "method": {"name": "r²SCAN, with Löwdin's projections of the states", "program": "our DFT code", "known_error": "In our tests on 61 crystals, our DFT code and VASP agreed within 0.05 eV on a centre and 1 point on a share nine times in ten, but another choice of orbitals often changes a share by 10 to 60% of itself, and typically moves a centre by 0.1 eV, or by 0.3 for an early metal's d and 0.7 for a metal's p."}, "notes": ["Our DFT code projects the states on free atoms' orbitals, made orthogonal by Löwdin's method, and our own script averages over energy, so counts and shares are approximate.", "A shell's centre is the mean energy of the middle 80% of its filled states, over all its element's atoms, and its marks are the means around their 10% and 90% points. Its count includes its share of the bonds, so a formally empty shell has one too.", "Energies are from the Fermi level, and states are counted down to −12 eV, or −17 for C 2p. A shell may have gaps between its marks, so its centre is a mean and needn't be a level. Weight in a distant band can pull a mark far out, and the centre too.", "Densities of states are of both spins, and are converged to about 5%, except beside narrow peaks and in dips. Those at the Fermi level are averaged over about 0.1 eV, so beside a steep edge they take in its tail.", "The rest of the states lies in shells that aren't named, such as most elements' outer s, or in no orbital, as between the atoms. Most metals' empty p shells aren't projected on, so their neighbours' counts and shares take in part of that weight."], "values": {"filled_shells": {"Ni 3d": {"electrons_per_atom": 8.9, "centre_eV": -1.98, "lower_mark_eV": -3.7, "upper_mark_eV": -0.7}, "C 2p": {"electrons_per_atom": 3.5, "centre_eV": -5.94, "lower_mark_eV": -7.3, "upper_mark_eV": -2.6}}, "states_at_the_fermi_level_per_eV_per_atom": 0.095, "mean_states_per_eV_per_atom_in_ranges_from_the_fermi_level": {"−1.5 to 0 eV": 1.61, "−0.3 to 0 eV": 0.15, "0 to 0.3 eV": 0.12, "0 to 1.5 eV": 0.34}, "shares_at_the_fermi_level_percent": {"Ni 3d": 62, "C 2p": 7, "the rest": 31}, "states_at_the_fermi_level_per_eV_per_atom_of_its_element": {"Ni 3d": 0.088, "C 2p": 0.064}}, "structure": {"cell": {"a": 7.336}, "sites": [["Mg", "8c", 0.25, 0.25, 0.25], ["Ni", "24e", 0.2564, 0, 0], ["C", "4a", 0, 0, 0]], "relaxed_in": "r²SCAN", "starting_structure": "a calculated one from the Alexandria database"}, "ground_state": {"method": "r²SCAN", "program": "our DFT code", "energy_above_hull_meV_per_atom": 0, "magnetic_order": "none"}, "notes_on_the_results": {"notes": ["Within 1.5 eV of the Fermi level the density of states, per eV and atom and averaged over about 0.1 eV, is highest (3.31) at −1.20 eV. It stays above half of that from −1.78 to −0.88 eV, which reaches beyond those 1.5 eV. Within 1.5 eV of the Fermi level it is lowest (0.086) at +0.05 eV."]}, "run_times": {"this_property": ["Our DFT code, r²SCAN single point with density of states (9 atoms, 9×9×9 k-mesh, 16×16×16 k-mesh for the density of states): 24 s on 4 vCPUs (AMD EPYC)."]}}